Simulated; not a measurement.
{"formula": "MnS", "space_group": "Fm-3m", "property": "magnetocrystalline anisotropy and orbital moments", "method": {"name": "r²SCAN with spin–orbit coupling, in the projected form, by second variation", "program": "dft", "known_error": "On insulators with first-row d³ or high-spin d⁵ ions in our tests, it missed the measured anisotropy by up to 0.35 meV per magnetic atom. On eight of those in the DFT code, second variation missed by up to 0.13 meV, which was half of that crystal's measured value, and gave the wrong sign for one with a tiny anisotropy. r²SCAN has no unique form for spins that can tilt. On 60 random magnets with small cells, in the DFT code but with older PAW data and coarser k-meshes, the spin–orbit part in its multicollinear form, which we trust less, differed from the projected form's by a median of 21%, and had the other sign for 6. In the projected form, second variation came within 10% of self-consistent runs for 56 of the 58 of those that had both."}, "notes": ["In the calculated order, spins are opposed in half of the Mn–Mn pairs at 3.65 Å and in all at 5.17 Å. The real crystal's pattern can be another.", "The anisotropy is for 0 K, and includes the dipolar energy. We haven't tested the orbital moments against measurements.", "The remaining notes are on the crystal's structure and ground state.", "A real form can lie above another if it is made at high pressure or temperature. DFT can also misrank two forms, as r²SCAN puts rutile above anatase, and hcp Co above bcc.", "The competing phase MnS in space group F-43m has its ions in tetrahedra, and isn't the usual form, which is rock salt.", "r²SCAN can choose the wrong magnetic order, or give one to a crystal that really has none."], "caution": "The crystal's structure or ground state is in some doubt; see the notes after the results.", "structure": {"cell": {"a": 5.169}, "sites": [["Mn", "4a", 0, 0, 0], ["S", "4b", 0.5, 0.5, 0.5]], "relaxed_in": "r²SCAN", "starting_structure": "a measured one from the Crystallography Open Database"}, "values": {"anisotropy_constant_MJ_per_m3": -0.72, "anisotropy_energy_meV_per_magnetic_atom": -0.15, "easy_plane_at_right_angles_to": "[1 1 −1]", "direction_is_clear_of_the_known_error": false, "orbital_moments_μB": {"spins along [1 1 −1]": {"Mn": 0.006}, "spins along [1 −1 0]": {"Mn": 0.006}}}, "ground_state": {"method": "r²SCAN", "program": "dft", "energy_above_hull_meV_per_atom": 45, "magnetic_order": "antiferromagnetic"}, "notes_on_the_results": {"notes": ["Spin–orbit coupling is added to the collinear state by second variation. In r²SCAN the spin moments within atomic spheres are Mn ±4.31 μB. Without spin–orbit coupling, and on a rough k-mesh, the gap is about 1.8 eV.", "The spins come out lying in the plane at right angles to [1 1 −1]. Along [1 1 −1] they cost 0.154 meV per magnetic atom more, so K = −0.72 MJ/m³. In our tests on insulators semilocal functionals have missed by as much as this K, so which direction is easiest is in some doubt. The order has less symmetry than the crystal, and this is for the domain whose spins are reversed by the shortest step along [110] and kept by that along [011].", "In meV per magnetic atom, the energy along [1 −1 0] less that along [1 1 −1] is made of +0.010 from spin–orbit coupling in second variation and −0.164 from the dipolar fields between the atoms (without a sample's shape). Half the change in each element's spin–orbit energy is Mn +0.012, S −0.002. That splits what two elements cause together equally between them, and would add up to the first part if second order were exact.", "Orbital moments are means over a site's atoms, projected on orthogonalised (Löwdin) atomic orbitals, in second variation, and positive where parallel to the atom's spin.", "The dipolar part is summed over the spin density of the run without spin–orbit coupling. It leaves out each atom's field on itself, taking an atom to be all the points that lie nearest to it. With touching spheres as the atoms, it would be −0.163 meV per magnetic atom, in place of −0.164.", "In its projected form, r²SCAN sees the spin density only along the direction that is being tested, so a tilt of the spins away from that direction has no exchange field.", "The finest k-mesh has 1,568 points, with a smearing of 0.05 eV. The directions are compared by their free energies at that smearing. The PAW data and the cutoff, of 528 eV, are the defaults of the DFT code.", "The remaining notes are on the crystal's structure and ground state.", "The crystal lies 45 meV per atom above another structure of this formula, a measured one (COD 9008854) in space group F-43m.", "In its magnetic order, a distortion strains the crystal by up to 0.4%, which is averaged out in the structure that is given.", "Without a U, the gap in r²SCAN of a compound with moments on an open d shell can be several times too narrow."]}, "run_times": {"this_property": ["r²SCAN single point (4 atoms, 196 k-points, spin-polarised): 4 s on 4 vCPUs (Intel Xeon).", "NumPy and SciPy, dipolar sum over the spin density: 1 s on 4 vCPUs (Intel Xeon).", "r²SCAN single point with force-theorem magnetic anisotropy, continued from the converged state (4 atoms, 196 k-points, 1,568-point k-mesh for the non-self-consistent bands, spin-polarised): 31 s on 4 vCPUs (Intel Xeon).", "Together these used 2.4 vCPU-minutes."]}}